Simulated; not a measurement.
{"material": "Cd(0001) on TiB(101) (FeB structure)", "family": "metal films on borides", "design": {"metal": "Cd(0001)", "substrate": "TiB(101)"}, "interface": "Cd(0001) on TiB(101) (FeB structure)", "metal_structure": "hcp", "model": "A clean film on a clean face, at 0 K. It is strained to a common cell with at least six of its atoms to a layer, and never to a smaller one or a multiple of that, even where the two lattices match, so it usually meets the face at many different sites. The work of adhesion is the work to part them, or twice the metal's surface energy if that is less. The contact angle follows from it by the Young–Dupré equation.", "method": "r²SCAN+rVV10 with PAW at 450 eV, in the DFT code. The learned potential PET-MAD searched for the face's reconstruction and the film's placing, and DFT relaxed the lowest that it found, with the ceramic's lower half held and the film's outer layers rigid. There is no dipole correction. Each material's crystal and surface energy, and an insulator's band edges, were calculated once beforehand, and aren't among this design's timed runs.", "check_against_measurements": {"summary": "The work of adhesion was compared with published wetting, mostly read at second hand (Samsonov 1973, Passerone 2006 and 2007, and others). Nearly all is of liquid drops, whose works were divided by 0.78, the median ratio of the liquids' measured tensions to the calculated surface energies. On 18 pairs, changes were 1.21 J/m² off, against 1.36 for predicting none. All 18 were calculated to wet fully, though 13 were measured at over 90°, perhaps on oxidised faces. Each value is then twice the metal's surface energy, whatever the substrate. With one disputed pair, Cu on TiB₂, the method is no better than predicting no change. The height is unchecked. Those pairs are all on TiB₂, ZrB₂ and HfB₂, so the other borides are unchecked, as are films of Sb, Bi and compounds.", "properties": {"work of adhesion": {"bar": "missed, with an error in a change of 1.21 J/m² where at most 0.45 was allowed, and 55% of signs right where 80% were needed", "least_change_taken_as_resolved": "1.3 J/m²"}}}, "caution": "Some of these results are doubtful; see the notes after them.", "work_of_adhesion_J_per_m2": 0.92, "work_to_part_J_per_m2": 2.09, "work_to_part_before_sides_relax_J_per_m2": 2.68, "work_to_part_by_PET_MAD_J_per_m2": 1.82, "given_back_as_sides_relax_J_per_m2": {"film": 0.39, "ceramic": 0.2}, "contact_angle_degrees": 0, "metal_surface_energy_J_per_m2": 0.46, "ceramic_surface_energy_mean_of_both_faces_J_per_m2": 3.3, "first_layer_above_highest_ceramic_atom_angstrom": 1.74, "first_layer_to_nearest_ceramic_atom": {"Cd–Ti": {"least_angstrom": 2.95, "mean_angstrom": 2.99, "film_atoms": 15, "film_atoms_near_the_least": 15, "near_means_within_angstrom": 0.35}, "Cd–B": {"least_angstrom": 2.52, "mean_angstrom": 2.72, "film_atoms": 15, "film_atoms_near_the_least": 14, "near_means_within_angstrom": 0.35}}, "in_the_top_angstrom_of_a_cell_of_the_bare_face": "1 Ti and 3 B", "area_angstrom2": 115.7, "film_principal_strains": [0.0451, -0.0329], "angle_as_laid_between_film_shortest_in_plane_bond_and_face_shortest_repeat_degrees": 30.0, "k_mesh": [3, 2, 1], "crystals": ["TiB is indexed in Pnma, with a = 6.091 Å, b = 3.044 Å, c = 4.550 Å, as DFT relaxed it. It started from the Crystallography Open Database's entry 9008946, which PET-MAD relaxed first."], "structure_relaxed_by_PET_MAD": {"cell_angstrom": [[-7.603, 3.044, 0.0], [-7.603, -12.177, 0.0], [0.0, 0.0, 31.422]], "elements": ["Ti", "Ti", "Ti", "Ti", "Ti", "Ti", "Ti", "Ti", "Ti", "Ti", "Ti", "Ti", "Ti", "Ti", "Ti", "B", "B", "B", "B", "B", "B", "B", "B", "B", "B", "B", "B", "B", "B", "B", "B", "B", "B", "B", "B", "Ti", "Ti", "Ti", "Ti", "Ti", "Ti", "Ti", "Ti", "Ti", "Ti", "Ti", "Ti", "Ti", "Ti", "Ti", "Ti", "Ti", "Ti", "Ti", "Ti", "B", "B", "B", "B", "B", "B", "B", "B", "B", "B", "B", "B", "B", "B", "B", "B", "B", "B", "B", "B", "Ti", "Ti", "Ti", "Ti", "Ti", "Ti", "Ti", "Ti", "Ti", "Ti", "Ti", "Ti", "Ti", "Ti", "Ti", "Ti", "Ti", "Ti", "Ti", "Ti", "B", "B", "B", "B", "B", "B", "B", "B", "B", "B", "B", "B", "B", "B", "B", "B", "B", "B", "B", "B", "Ti", "Ti", "Ti", "Ti", "Ti", "Cd", "Cd", "Cd", "Cd", "Cd", "Cd", "Cd", "Cd", "Cd", "Cd", "Cd", "Cd", "Cd", "Cd", "Cd", "Cd", "Cd", "Cd", "Cd", "Cd", "Cd", "Cd", "Cd", "Cd", "Cd", "Cd", "Cd", "Cd", "Cd", "Cd", "Cd", "Cd", "Cd", "Cd", "Cd", "Cd", "Cd", "Cd", "Cd", "Cd", "Cd", "Cd", "Cd", "Cd", "Cd", "Cd", "Cd", "Cd", "Cd", "Cd", "Cd", "Cd", "Cd", "Cd", "Cd", "Cd", "Cd", "Cd", "Cd", "Cd"], "positions_angstrom": [[-10.372, -6.85, 5.5], [-10.372, -3.806, 5.5], [-2.769, -3.806, 5.5], [-10.372, -9.894, 5.5], [-2.769, -0.762, 5.5], [-8.038, -8.373, 5.898], [-8.038, -5.328, 5.898], [-8.038, -2.284, 5.898], [-8.038, -11.417, 5.898], [-8.038, 0.76, 5.898], [-12.524, -8.373, 6.732], [-12.524, -5.328, 6.732], [-4.921, -5.328, 6.732], [-4.921, 0.76, 6.732], [-4.921, -2.284, 6.732], [-6.701, -9.895, 7.024], [-6.701, -6.85, 7.024], [-6.701, -3.806, 7.024], [-6.701, 2.282, 7.024], [-6.701, -0.762, 7.024], [-10.192, -8.373, 7.208], [-10.192, -5.328, 7.208], [-10.192, -2.284, 7.208], [-2.59, 0.76, 7.208], [-2.59, -2.284, 7.208], [-11.029, -6.85, 7.711], [-11.029, -3.806, 7.711], [-3.426, -3.806, 7.711], [-11.029, -9.895, 7.711], [-3.426, -0.762, 7.711], [-14.543, -8.373, 7.935], [-6.94, -8.373, 7.935], [-6.94, -5.328, 7.935], [-6.94, 0.76, 7.935], [-6.94, -2.284, 7.935], [-8.71, -6.85, 8.189], [-8.71, -3.806, 8.189], [-8.71, -0.762, 8.189], [-8.71, -9.895, 8.189], [-1.108, -0.762, 8.189], [-13.153, -6.85, 9.075], [-5.55, -6.85, 9.075], [-5.55, -3.806, 9.075], [-13.153, -9.894, 9.075], [-5.55, -0.761, 9.075], [-10.775, -8.372, 9.488], [-10.775, -5.328, 9.488], [-10.775, -2.284, 9.488], [-3.172, 0.761, 9.488], [-3.172, -2.284, 9.488], [-7.636, -8.372, 10.375], [-7.636, -5.327, 10.375], [-7.636, -2.283, 10.375], [-7.636, -11.416, 10.375], [-7.636, 0.761, 10.375], [-9.409, -6.849, 10.636], [-9.409, -3.805, 10.638], [-9.409, -0.761, 10.637], [-9.409, -9.894, 10.635], [-1.806, -0.761, 10.636], [-12.908, -8.372, 10.846], [-5.305, -8.372, 10.847], [-5.305, -5.328, 10.848], [-5.305, 0.76, 10.846], [-5.305, -2.284, 10.848], [-13.741, -6.849, 11.352], [-6.138, -6.849, 11.353], [-6.138, -3.806, 11.354], [-6.139, 2.283, 11.35], [-6.139, -0.762, 11.352], [-9.661, -8.371, 11.59], [-9.66, -5.327, 11.592], [-9.66, -2.284, 11.592], [-2.058, 0.761, 11.59], [-2.058, -2.284, 11.591], [-11.421, -6.849, 11.854], [-11.42, -3.807, 11.858], [-3.818, -3.807, 11.858], [-11.421, -9.895, 11.853], [-3.819, -0.764, 11.855], [-8.302, -6.849, 12.72], [-8.302, -3.806, 12.723], [-8.303, -0.763, 12.722], [-8.303, -9.893, 12.72], [-0.7, -0.762, 12.719], [-13.537, -8.373, 13.103], [-5.934, -8.373, 13.107], [-5.932, -5.33, 13.11], [-5.934, 0.76, 13.103], [-5.932, -2.286, 13.11], [-10.368, -8.37, 14.054], [-10.368, -5.327, 14.066], [-10.368, -2.284, 14.073], [-2.766, 0.76, 14.054], [-2.767, -2.287, 14.064], [-12.148, -6.849, 14.299], [-4.545, -6.852, 14.307], [-4.546, -3.805, 14.309], [-12.149, -9.892, 14.292], [-4.546, -0.76, 14.298], [-8.069, -8.373, 14.565], [-8.067, -5.329, 14.57], [-8.065, -2.284, 14.57], [-8.07, -11.415, 14.563], [-8.07, 0.761, 14.566], [-8.824, -6.852, 14.931], [-8.822, -3.806, 14.939], [-8.825, -0.762, 14.938], [-8.829, -9.894, 14.935], [-1.224, -0.761, 14.928], [-12.445, -8.373, 15.094], [-12.447, -5.332, 15.103], [-4.845, -5.33, 15.105], [-4.844, 0.765, 15.094], [-4.843, -2.282, 15.106], [-6.546, -9.9, 15.488], [-6.547, -6.856, 15.497], [-6.544, -3.811, 15.504], [-6.548, 2.287, 15.483], [-6.542, -0.751, 15.491], [-8.414, 0.794, 17.353], [-3.271, -0.734, 16.631], [-10.891, -0.791, 16.664], [-5.52, -2.23, 17.861], [-5.622, -5.35, 17.985], [-10.888, -3.776, 16.659], [-8.402, -2.278, 17.363], [-8.437, -5.344, 17.363], [-13.101, -5.396, 17.867], [-10.857, -6.887, 16.638], [-8.386, -8.379, 17.417], [-13.151, -8.383, 17.908], [-10.876, -9.892, 16.605], [-8.414, -11.422, 17.376], [-5.553, 0.792, 17.926], [-1.367, -0.419, 20.242], [-4.283, -0.252, 20.423], [-2.894, -2.842, 19.529], [-7.476, 0.004, 20.282], [-5.892, -2.687, 20.629], [-4.246, -5.249, 20.559], [-8.971, -2.424, 20.329], [-7.577, -5.033, 20.354], [-6.006, -7.588, 20.548], [-10.554, -4.797, 19.564], [-9.109, -7.467, 20.259], [-7.532, -10.08, 20.243], [-12.012, -7.22, 20.41], [-10.515, -9.943, 19.554], [-5.893, 2.423, 20.523], [-7.35, 1.63, 23.137], [-2.789, -1.211, 23.137], [-8.871, -0.805, 23.137], [-5.83, -1.008, 23.137], [-4.309, -3.647, 23.137], [-10.392, -3.241, 23.137], [-7.35, -3.444, 23.137], [-5.83, -6.082, 23.137], [-11.912, -5.676, 23.137], [-8.871, -5.879, 23.137], [-7.35, -8.518, 23.137], [-13.433, -8.112, 23.137], [-10.392, -8.314, 23.137], [-8.871, -10.953, 23.137], [-4.309, 1.427, 23.137], [-1.268, -0.467, 25.922], [-4.309, -0.264, 25.922], [-2.789, -2.902, 25.922], [-7.35, -0.061, 25.922], [-5.83, -2.7, 25.922], [-4.309, -5.338, 25.922], [-8.871, -2.497, 25.922], [-7.35, -5.135, 25.922], [-5.83, -7.773, 25.922], [-10.392, -4.932, 25.922], [-8.871, -7.57, 25.922], [-7.35, -10.209, 25.922], [-11.912, -7.368, 25.922], [-10.392, -10.006, 25.922], [-5.83, 2.374, 25.922]]}, "structure_relaxed_by_DFT": {"cell_angstrom": [[-7.603, 3.044, 0.0], [-7.603, -12.177, 0.0], [0.0, 0.0, 31.422]], "elements": ["Ti", "Ti", "Ti", "Ti", "Ti", "Ti", "Ti", "Ti", "Ti", "Ti", "Ti", "Ti", "Ti", "Ti", "Ti", "B", "B", "B", "B", "B", "B", "B", "B", "B", "B", "B", "B", "B", "B", "B", "B", "B", "B", "B", "B", "Ti", "Ti", "Ti", "Ti", "Ti", "Ti", "Ti", "Ti", "Ti", "Ti", "Ti", "Ti", "Ti", "Ti", "Ti", "Ti", "Ti", "Ti", "Ti", "Ti", "B", "B", "B", "B", "B", "B", "B", "B", "B", "B", "B", "B", "B", "B", "B", "B", "B", "B", "B", "B", "Ti", "Ti", "Ti", "Ti", "Ti", "Ti", "Ti", "Ti", "Ti", "Ti", "Ti", "Ti", "Ti", "Ti", "Ti", "Ti", "Ti", "Ti", "Ti", "Ti", "B", "B", "B", "B", "B", "B", "B", "B", "B", "B", "B", "B", "B", "B", "B", "B", "B", "B", "B", "B", "Ti", "Ti", "Ti", "Ti", "Ti", "Cd", "Cd", "Cd", "Cd", "Cd", "Cd", "Cd", "Cd", "Cd", "Cd", "Cd", "Cd", "Cd", "Cd", "Cd", "Cd", "Cd", "Cd", "Cd", "Cd", "Cd", "Cd", "Cd", "Cd", "Cd", "Cd", "Cd", "Cd", "Cd", "Cd", "Cd", "Cd", "Cd", "Cd", "Cd", "Cd", "Cd", "Cd", "Cd", "Cd", "Cd", "Cd", "Cd", "Cd", "Cd", "Cd", "Cd", "Cd", "Cd", "Cd", "Cd", "Cd", "Cd", "Cd", "Cd", "Cd", "Cd", "Cd", "Cd", "Cd"], "positions_angstrom": [[-10.372, -6.85, 5.5], [-10.372, -3.806, 5.5], [-2.769, -3.806, 5.5], [-10.372, -9.894, 5.5], [-2.769, -0.762, 5.5], [-8.038, -8.373, 5.898], [-8.038, -5.328, 5.898], [-8.038, -2.284, 5.898], [-8.038, -11.417, 5.898], [-8.038, 0.76, 5.898], [-12.524, -8.373, 6.732], [-12.524, -5.328, 6.732], [-4.921, -5.328, 6.732], [-4.921, 0.76, 6.732], [-4.921, -2.284, 6.732], [-6.701, -9.895, 7.024], [-6.701, -6.85, 7.024], [-6.701, -3.806, 7.024], [-6.701, 2.282, 7.024], [-6.701, -0.762, 7.024], [-10.192, -8.373, 7.208], [-10.192, -5.328, 7.208], [-10.192, -2.284, 7.208], [-2.59, 0.76, 7.208], [-2.59, -2.284, 7.208], [-11.029, -6.85, 7.711], [-11.029, -3.806, 7.711], [-3.426, -3.806, 7.711], [-11.029, -9.895, 7.711], [-3.426, -0.762, 7.711], [-14.543, -8.373, 7.935], [-6.94, -8.373, 7.935], [-6.94, -5.328, 7.935], [-6.94, 0.76, 7.935], [-6.94, -2.284, 7.935], [-8.71, -6.85, 8.189], [-8.71, -3.806, 8.189], [-8.71, -0.762, 8.189], [-8.71, -9.895, 8.189], [-1.108, -0.762, 8.189], [-13.153, -6.85, 9.075], [-5.55, -6.85, 9.075], [-5.55, -3.806, 9.075], [-13.153, -9.894, 9.075], [-5.55, -0.761, 9.075], [-10.775, -8.372, 9.488], [-10.775, -5.328, 9.488], [-10.775, -2.284, 9.488], [-3.172, 0.761, 9.488], [-3.172, -2.284, 9.488], [-7.636, -8.372, 10.375], [-7.636, -5.327, 10.375], [-7.636, -2.283, 10.375], [-7.636, -11.416, 10.375], [-7.636, 0.761, 10.375], [-9.412, -6.849, 10.642], [-9.412, -3.805, 10.645], [-9.412, -0.762, 10.644], [-9.412, -9.894, 10.642], [-1.81, -0.761, 10.641], [-12.912, -8.371, 10.845], [-5.31, -8.371, 10.846], [-5.309, -5.327, 10.848], [-5.309, 0.761, 10.845], [-5.31, -2.284, 10.848], [-13.743, -6.848, 11.349], [-6.139, -6.849, 11.351], [-6.139, -3.805, 11.353], [-6.14, 2.284, 11.348], [-6.14, -0.762, 11.35], [-9.656, -8.371, 11.59], [-9.657, -5.326, 11.591], [-9.656, -2.283, 11.594], [-2.054, 0.762, 11.59], [-2.055, -2.284, 11.59], [-11.422, -6.848, 11.862], [-11.421, -3.804, 11.866], [-3.818, -3.806, 11.867], [-11.421, -9.893, 11.862], [-3.82, -0.762, 11.861], [-8.285, -6.847, 12.706], [-8.286, -3.807, 12.714], [-8.288, -0.759, 12.71], [-8.288, -9.892, 12.711], [-0.684, -0.762, 12.704], [-13.539, -8.37, 13.114], [-5.934, -8.369, 13.118], [-5.934, -5.327, 13.121], [-5.936, 0.762, 13.113], [-5.933, -2.283, 13.123], [-10.359, -8.365, 14.016], [-10.359, -5.328, 14.022], [-10.358, -2.282, 14.037], [-2.759, 0.758, 14.015], [-2.758, -2.281, 14.021], [-12.14, -6.847, 14.292], [-4.538, -6.851, 14.304], [-4.536, -3.803, 14.308], [-12.142, -9.892, 14.289], [-4.538, -0.759, 14.294], [-8.046, -8.369, 14.558], [-8.045, -5.328, 14.558], [-8.041, -2.281, 14.562], [-8.049, -11.417, 14.553], [-8.053, 0.763, 14.554], [-8.82, -6.848, 14.926], [-8.816, -3.803, 14.932], [-8.819, -0.76, 14.931], [-8.82, -9.892, 14.927], [-1.222, -0.759, 14.92], [-12.408, -8.372, 15.107], [-12.408, -5.33, 15.112], [-4.804, -5.329, 15.118], [-4.806, 0.766, 15.103], [-4.803, -2.278, 15.117], [-6.542, -9.898, 15.479], [-6.538, -6.853, 15.491], [-6.535, -3.809, 15.499], [-6.542, 2.284, 15.471], [-6.536, -0.748, 15.485], [-8.371, 0.795, 17.363], [-3.205, -0.736, 16.553], [-10.822, -0.779, 16.568], [-5.421, -2.225, 17.785], [-5.548, -5.355, 17.911], [-10.816, -3.783, 16.558], [-8.342, -2.274, 17.329], [-8.396, -5.346, 17.342], [-13.014, -5.402, 17.788], [-10.796, -6.876, 16.555], [-8.337, -8.38, 17.398], [-13.057, -8.382, 17.79], [-10.786, -9.891, 16.506], [-8.354, -11.423, 17.357], [-5.464, 0.796, 17.846], [-1.401, -0.431, 20.215], [-4.316, -0.267, 20.371], [-2.878, -2.882, 19.502], [-7.465, 0.019, 20.313], [-5.902, -2.699, 20.555], [-4.27, -5.26, 20.547], [-8.958, -2.427, 20.328], [-7.548, -5.052, 20.334], [-6.01, -7.619, 20.482], [-10.517, -4.757, 19.512], [-9.113, -7.469, 20.249], [-7.552, -10.109, 20.222], [-12.03, -7.169, 20.314], [-10.526, -9.939, 19.472], [-5.877, 2.453, 20.438], [-7.353, 1.633, 23.056], [-2.791, -1.208, 23.056], [-8.873, -0.802, 23.056], [-5.832, -1.005, 23.056], [-4.311, -3.644, 23.056], [-10.394, -3.238, 23.056], [-7.353, -3.441, 23.056], [-5.832, -6.079, 23.056], [-11.914, -5.673, 23.056], [-8.873, -5.876, 23.056], [-7.353, -8.514, 23.056], [-13.435, -8.109, 23.056], [-10.394, -8.312, 23.056], [-8.873, -10.95, 23.056], [-4.311, 1.43, 23.056], [-1.27, -0.464, 25.841], [-4.311, -0.261, 25.841], [-2.791, -2.9, 25.841], [-7.352, -0.058, 25.841], [-5.832, -2.697, 25.841], [-4.311, -5.335, 25.841], [-8.873, -2.494, 25.841], [-7.352, -5.132, 25.841], [-5.832, -7.77, 25.841], [-10.394, -4.929, 25.841], [-8.873, -7.567, 25.841], [-7.352, -10.206, 25.841], [-11.914, -7.364, 25.841], [-10.394, -10.003, 25.841], [-5.832, 2.377, 25.841]]}, "work_of_adhesion_is_capped": "The calculated work to part is larger than the metal's own work of cohesion, so the work of adhesion is the latter. The work to part is the interface's, and a margin of under about 0.1 J/m² doesn't settle which would break first.", "notes_on_the_results": {"warnings": ["The first layer's atoms have moved sideways against one another by 1.2 Å in rms, so that layer has turned or rearranged under the rest of the film, and the results are for that structure. In PET-MAD this placing takes 1.82 J/m² to part, against a median of 1.82 for all 16.", "Relaxed from where they part, the two sides would give 2.31 J/m². The work to part is less, since a side lies lower when it's relaxed as it was first made."]}, "run_times": ["search of a film's placings with PET-MAD (180 atoms): 193 s on 16 vCPUs (AMD EPYC).", "r²SCAN+rVV10 relaxation of a slab, 5 runs (60 to 180 atoms): 84 to 630 s each on 16 vCPUs (Intel Xeon)."]}